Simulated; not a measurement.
{"formula": "Hg2ZnS3", "space_group": "Cmc2_1", "property": "band gap", "method": {"name": "HSE06, without phonons or spin–orbit coupling, but for the values that name the coupling", "program": "dft", "known_error": "In our tests on 150 semiconductors to which it gave 1 to 4 eV, HSE06 missed the measured gap by 0.3 eV on average, and was up to about 1 eV too narrow in ionic ones."}, "notes": ["The change that spin–orbit coupling makes to the gap is from HSE06 made self-consistent with it."], "values": {"band_gap_eV": 1.26, "gap_type": "direct", "valence_top_at": "Γ", "conduction_bottom_at": "Γ", "least_direct_gap_eV": 1.26, "band_gap_with_spin_orbit_eV": 1.25, "least_direct_gap_with_spin_orbit_eV": 1.25}, "structure": {"cell": {"a": 12.163, "b": 7.033, "c": 6.626}, "sites": [["Hg", "8b", 0.1621, 0.1709, 0], ["Zn", "4a", 0, 0.3397, 0.4985], ["S", "4a", 0, 0.3577, 0.8524], ["S", "8b", 0.1558, 0.1776, 0.3876]], "relaxed_in": "r²SCAN", "starting_structure": "a calculated one from the Alexandria database"}, "ground_state": {"method": "r²SCAN", "program": "dft", "energy_above_hull_meV_per_atom": 27, "band_gap_eV": 0.64, "band_gap_with_spin_orbit_eV": 0.62, "magnetic_order": "none"}, "run_times": {"this_property": ["HSE06 single point, 2 runs (12 atoms): 31 s (3×3×3 k-mesh) and 67 s (64 k-points) on 16 vCPUs (AMD EPYC).", "HSE06+SOC single point (12 atoms, 3×3×3 k-mesh): 3.4 min on 16 vCPUs (AMD EPYC).", "Together these used 80 vCPU-minutes."]}}